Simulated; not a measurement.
{"formula": "ZnAu2F8", "space_group": "P2_1/c", "property": "vacancy", "of": {"defect": "Au vacancy", "charge": 0}, "method": {"name": "r²SCAN supercell, relaxed in a fixed cell", "program": "dft", "known_error": "In 25 pure metals the vacancy's energy was 0.3 eV from the measured one on average and up to 1.1 eV off, and five vacancies other than O's in compounds with a gap were 0.2 to 1.1 eV too low; no alloy or metallic compound was checked, and of magnetic compounds only two oxides, whose O vacancies were 0.3 and 0.9 eV too high."}, "notes": ["It is in a supercell of 88 atoms that repeats every 11.0 Å.", "In the compound the chemical potential of Au is at most its element's, and wherever it is lower, the vacancy costs less by as much.", "Only the neutral defect was calculated, though in a crystal with a gap a charged one may cost less.", "The values leave out spin–orbit coupling.", "The remaining notes are on the crystal's structure and ground state.", "In our tests on compounds of Rh, Ir, Pd, Pt or Au with oxygen or a halogen, the gap in r²SCAN was typically 30 to 50% narrower than HSE06's, which may itself be too wide."], "caution": "Some of these results are doubtful; see the notes after them.", "values": {"formation_energy_with_its_atom_put_in_its_element_eV": 5.87, "the_same_with_no_atom_moved_eV": 7.74, "element_as": "fcc Au (space group Fm-3m)", "change_of_net_moment_muB": 1.0}, "structure": {"cell": {"a": 5.517, "b": 5.509, "c": 10.777, "beta": 109.73}, "sites": [["Zn", "2a", 0, 0, 0], ["Au", "4e", 0.3673, 0.2057, 0.3367], ["F", "4e", 0.0674, 0.1004, 0.1914], ["F", "4e", 0.1657, 0.2052, 0.4561], ["F", "4e", 0.329, 0.6902, 0.5199], ["F", "4e", 0.4357, 0.7006, 0.2783]], "relaxed_in": "r²SCAN", "starting_structure": "a measured one from the Crystallography Open Database"}, "ground_state": {"method": "r²SCAN", "program": "dft", "energy_above_hull_meV_per_atom": 0, "magnetic_order": "none"}, "notes_on_the_results": {"notes": ["Relaxing moves the nearest atoms: 4 F by between 0.55 Å inwards and 0.63 Å outwards. That counts only the distance from the site, and the whole move is up to 1.07 Å. The distances that shorten by 0.4 Å or more, to under 3.6 Å, are 1 Au–F from 4.72 to 1.90 Å, 1 Au–F from 2.85 to 1.91 Å, 1 Au–F from 3.90 to 1.93 Å, 1 Au–Zn from 3.71 to 3.20 Å, 1 Au–F from 3.90 to 3.37 Å, 1 Au–F from 4.27 to 3.59 Å and 9 more, which may include new bonds. Further out, 1 Au and 3 F move by 0.6 to 2.0 Å.", "The crystal's gap in r²SCAN is 2.31 eV, and the vacancy leaves 2.0 empty states in it, about 1.8 eV above the valence band, and 1.0 empty states about 0.2 eV above the valence band. Its filled levels lie up to about 0.1 eV above the valence band.", "Many real oxides, nitrides and halides trap a hole on one or two anions beside a cation's vacancy, and a functional without exact exchange tends to spread it. So such a vacancy's empty levels may lie much deeper in the gap, and nothing here shows that it is a shallow acceptor.", "A learned potential (PET-OMat) gave DFT its first guess. It also pushed the atoms around this vacancy to look for other minima, and the lowest that it reached in that way led DFT to the form that counts. Such a search can miss a still lower one. Eight further starting structures for DFT had a new bond between two of the vacancy's anions, or one anion moved into the empty site. Those gave no clearly lower form. The potential also relaxed nearby atoms of other elements into the empty site. Only its lowest result was a further starting structure for DFT, with one Zn moved in from 5.0 Å away, though the nearest Zn lies at 3.5 Å. That gave no clearly lower form. No run began with a new bond between the anions around the site that the Zn left, which might lower the form with the moved Zn. Also relaxed: the same site from a starting structure with another element's atom in the empty site, 0.16 eV higher (its largest move is Zn's 4.87 Å and its shortest new contact is F–Zn at 1.88 Å); the same site from a starting structure with bonded anions, 0.21 eV higher (its largest move is F's 1.94 Å and its shortest new contact is F–F at 1.68 Å); the same site from a starting structure with an anion in the empty site, 0.37 eV higher (its largest move is F's 1.98 Å and its shortest new contact is F–F at 1.68 Å); the same site from a starting structure with an anion in the empty site, 0.40 eV higher; the same site from its first guess, 0.53 eV higher; the same site from a starting structure with an anion in the empty site, 0.75 eV higher; the same site from a starting structure with bonded anions, 0.77 eV higher.", "The remaining notes are on the crystal's structure and ground state.", "Learned potentials relaxed some other structures of this formula and put them higher, and DFT didn't calculate them, so one may still be lower."]}, "run_times": {"this_property": ["The learned potential PET-OMat, relaxations of a supercell with a vacancy (87 atoms, 1 defect position): 93 s on 16 vCPUs (Intel Xeon).", "r²SCAN relaxation in a fixed cell, 23 runs (6 k-points): from 56 s (88 atoms, 10 steps) to 3.9 min (87 atoms, spin-polarised, 21 steps) on 16 vCPUs, summing to 42 min.", "r²SCAN single point, 24 runs (87 atoms, spin-polarised): from 27 s (6 k-points) to 2.7 min (18 k-points) on 16 vCPUs (AMD EPYC), summing to 25 min.", "r²SCAN single point, 2 runs (22 atoms): 12 s (24 k-points) and 21 s (72 k-points) on 4 vCPUs (AMD EPYC).", "r²SCAN relaxation in a fixed cell (87 atoms, 6 k-points, 9 steps): 11 min on 4 vCPUs (Intel Xeon).", "r²SCAN relaxation in a fixed cell, 2 runs (87 atoms, 6 k-points, spin-polarised): 3.1 min (7 steps) and 7.9 min (8 steps) on 16 vCPUs (Intel Xeon).", "r²SCAN single point, 4 runs (87 atoms, 6 k-points, spin-polarised): 5.0 to 6.5 min each on 4 vCPUs (Intel Xeon), summing to 22 min.", "Together these used 23 vCPU-hours.", "Its runs, timed or not, include those on the perfect crystal, but not any shared ones behind its element's energy.", "Besides those, the learned potential PET-OMat, relaxations with an atom of another element moved into the empty site: 9 min on 16 vCPUs (AMD EPYC), for 64 vacancies at once."]}}